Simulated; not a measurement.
{"formula": "Sn", "space_group": "Fd-3m", "property": "relaxed structure and ground state", "method": {"name": "revPBE", "program": "dft", "in_general": "The crystal is relaxed with density functional theory in a plane-wave PAW code, using revPBE, a GGA functional, with spin. DFT starts from a learned potential's guess (PET-MAD or PET-OMat) where that lies near the starting structure, and from the starting structure too where the guess goes far. A few collinear magnetic orders are tried wherever a moment survives, and the relaxation keeps the starting symmetry unless such an order lowers it. All this is at 0 K, for perfectly ordered crystals, without zero-point energy, spin–orbit coupling, a Hubbard U or long-range dispersion forces."}, "notes": ["Formation energy: 0.000 eV per atom, from grey Sn (space group Fd-3m)."], "values": {"volume_Å3_per_atom": 37.76, "density_g_per_cm3": 5.22, "formation_energy_eV_per_atom": 0.0, "band_gap_eV": 0.0, "magnetic_order": "none"}, "structure": {"origin_choice": 2, "cell": {"a": 6.71}, "sites": [["Sn", "8a", 0.125, 0.125, 0.125]], "relaxed_in": "revPBE", "starting_structure": "a measured one from the Crystallography Open Database", "before_relaxation": {"space_group": "Fd-3m", "origin_choice": 2, "cell": {"a": 6.491}, "sites": [["Sn", "8a", 0.125, 0.125, 0.125]]}}, "measured": ["Measured at an unlisted temperature: a = 6.491 Å (Wyckoff, Crystal Structures, volume 1, 1963; COD 9008568). The relaxed volume is 10.5% larger."], "notes_on_the_results": {"notes": ["Relaxed Sn: space group Fd-3m, 2 atoms in the primitive cell, 37.76 Å³ per atom, 5.22 g/cm³", "Neighbours: Sn has 4 Sn at 2.91 Å [tetrahedron].", "Magnetism: no moments survive from a start with parallel spins.", "Band gap (revPBE): none, as the valence and conduction bands overlap, by at least 0.21 eV. The density of states at the Fermi level, averaged over about 0.1 eV, is 0.08 per eV per atom."]}, "run_times": {"this_calculation": ["revPBE single point (2 atoms, 5×5×5 k-mesh, spin-polarised): 1 s on 4 vCPUs (Intel Xeon).", "revPBE relaxation, 2 runs (2 atoms): 8 s (11×11×11 k-mesh, 5 steps) and 9 s (14×14×14 k-mesh, 3 steps) on 4 vCPUs (Intel Xeon).", "revPBE single point with band energies, 3 runs (2 atoms, 9×9×9 k-mesh): from 2 s (bands at 5 k-points) to 5 s (bands at 108 k-points) on 4 vCPUs (Intel Xeon), summing to 11 s.", "Together these used 1.9 vCPU-minutes."]}}